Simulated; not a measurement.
{"formula": "Rb4US5", "space_group": "I4", "property": "effective masses", "method": {"name": "r²SCAN+rVV10 without spin–orbit coupling or phonons, as the bare bands' conductivity masses, averaged over each edge's carriers at 300 K", "program": "The DFT code and BoltzTraP2 26.3.1"}, "notes": ["A carrier's mass is the harmonic mean over directions.", "The distance to the next band is the least at one k-point, among the states within 0.1 eV of the edge.", "A density-of-states mass gives the effective density of states at 300 K, and can lie under the conductivity mass where a band isn't parabolic.", "Values are capped at 50 mₑ. A heavier mass is only rough, and the interpolation's noise can make it far too light.", "In reality an actinide's 5f bands are much changed by spin–orbit coupling and by correlation, which are left out, so the figures for any edge that is made of them are only a rough guide.", "Coordinates of k are in the reciprocal axes of the conventional cell.", "The remaining notes are on the crystal's structure and ground state.", "The gap in r²SCAN+rVV10 is typically 20 to 30% too narrow, by our tests.", "With spin–orbit coupling a gap in r²SCAN+rVV10 is usually too narrow, so it needn't be nearer the real one than the gap without."], "caution": "Some of these results are doubtful; see the notes after them.", "values": {"electron_mass_mₑ": "over 50", "electron_masses_by_direction_mₑ": {"in the ab plane": "over 50", "along c": "over 50"}, "electron_density_of_states_mass_mₑ": 36, "effective_density_of_conduction_states_at_300_K_per_cm3": 5.3e+21, "conduction_bottom_at": "zone-boundary point k = (1, 0, 0)", "distance_to_the_next_conduction_band_eV": 0.15, "hole_mass_mₑ": 8.8, "hole_masses_by_direction_mₑ": {"in the ab plane": 8.0, "along c": 11}, "hole_density_of_states_mass_mₑ": 6.4, "effective_density_of_valence_states_at_300_K_per_cm3": 4.1e+20, "valence_top_at": "zone-boundary point k = (1, 0, 0)", "distance_to_the_next_valence_band_eV": 0.45}, "structure": {"cell": {"a": 9.97, "c": 6.416}, "sites": [["Rb", "8c", 0.0864, 0.3063, 0], ["U", "2a", 0, 0, 0.4707], ["S", "2a", 0, 0, 0.0785], ["S", "8c", 0.0838, 0.2371, 0.502]], "relaxed_in": "r²SCAN+rVV10", "starting_structure": "a calculated one from the Open Quantum Materials Database"}, "ground_state": {"method": "r²SCAN+rVV10", "program": "dft", "energy_above_hull_meV_per_atom": 61, "magnetic_order": "none"}, "notes_on_the_results": {"notes": ["Electrons, whose edge lies at the zone-boundary point k = (1, 0, 0): 1900 mₑ in the ab plane and 1300 along c, with a harmonic mean of 1700. Their density-of-states mass, with all bands and valleys, is 35.5 mₑ. At the edge's own wavevector, the next band lies 0.32 eV higher. Among the states within 0.1 eV of the edge, that vertical distance falls to about 0.15 eV.", "HSE06 puts the conduction bottom at zone-boundary point k = (0.5, 0, 0.5), so the electrons' masses may differ from these."], "on_the_method": {"known_error": "We have no test on bands as narrow as its electrons' and holes', whose masses depend strongly on the functional, and whose real carriers often hop as small polarons."}}, "run_times": {"this_property": ["r²SCAN+rVV10 single point with band energies, 2 runs (10 atoms, 32 k-points): 10 s (bands at 1 k-point) and 36 s (bands at 31 k-points) on 4 vCPUs (Intel Xeon).", "r²SCAN+rVV10 single point with band energies, 3 runs (10 atoms, 32 k-points): from 15 s (bands at 123 k-points) to 37 s (bands at 320 k-points) on 16 vCPUs (Intel Xeon), summing to 85 s.", "BoltzTraP2, band interpolation and Boltzmann transport (10 atoms, 6 bands, 126 irreducible k-points): 3 s on 4 vCPUs (AMD EPYC).", "Together these used 26 vCPU-minutes."]}}